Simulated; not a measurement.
{"series": "XPS lines: interstitial H in a stack of amorphous Al₂O₃ on amorphous InGa₃Zn₂O₈, by its depth at interface 1, amorphous InGa₃Zn₂O₈ under amorphous Al₂O₃", "what_changes": "its depth. The atom with the hole differs too, as each member says", "about": "These values are gathered from the members' own records, and the series may have further members that aren't given here. A pair of members is compared in the methods that have both. The methods disagree on it if two put it in opposite orders, each by more than any stated margin, and it's otherwise too close to tell if one is within that margin. Signs are counted likewise. A percentage is null where the mean size is within the margin. Agreement between methods doesn't show that they're right.", "quantities": [{"quantity": "the change that the defect makes in an atom's O 1s binding energy, in eV, with the defect in charge +1", "methods_and_checks": ["XPS binding energies by ΔSCF in VASP 6.6.1, with plane waves to 420 eV and PAW potentials, in the screened hybrid HSE06, the meta-GGA r²SCAN and the GGA PBEsol, each self-consistent. A binding energy is the total energy with one core electron taken from one atom, less the ground state's, with the atoms held. The valence electrons relax about the hole. The hole is spherical and has no spin, and the other core electrons are frozen, so there are no multiplets, spin–orbit splittings, satellites or widths. The structures were relaxed beforehand in our DFT code's HSE06. The runs have the one k-point (¼, ¼, ¼). The electron leaves the cell, and the hole's periodic images are removed by this study's own solution of Komsa and Pasquarello's model, with the layers' calculated optical permittivities. That leaves a lone hole at its nearest interface, with the thick layer on each side going on for ever, and with any layer of under 8.5 Å between them as it is. No layer has free carriers. The defect has the lowest form that a search found near its site, from starts that were built by rule or proposed by learned potentials. It's named as it was built, and its bonds show what it became. Only a few of the added and near atoms have a hole. Most near ones were picked for a bond to an added atom or for the largest change of their potential in our DFT code, so they aren't typical. Each charge has the spin that a search for lower electronic states found in our DFT code, and keeps it with the hole. Of the charges that stayed at the defect, those given are up to three that HSE06 has lowest as the Fermi level crosses the upper half of the gap of amorphous InGa₃Zn₂O₈, with the one at its top, and the neutral one of a bare O vacancy. None under −4 was tried, and those over +4 only for some impurities and added protons. The defect's own images are removed by that model too, with static permittivities, and its cell is lined up with the clean stack at the far atoms. Each binding energy is calculated as a difference from the same line in a gas, and put on an absolute scale by the measured O 1s at 539.9 eV in H₂O (as given in Huang, J. Chem. Theory Comput., 20, 7990, 2024). A shift uses no measured value. The valence edge of amorphous InGa₃Zn₂O₈ is its bulk's, at the layer's middle in the clean stack, in each functional's own bands, and a crystal's includes spin–orbit coupling. Its distance from this cell's last filled level is our DFT code's, with r²SCAN's for PBEsol. A measurement from the Fermi level is higher by that level's height over the edge. Against measurements, this study's HSE06 values (r²SCAN's at metals) were off on average by 0.32 eV (28.4%) in 55 shifts of atoms at interfaces or defects (with the right sign in 50 of the 51 of 0.3 eV or more), 0.33 eV (12.1%) in 16 shifts between layers (with the right sign in 16 of the 16 of 0.3 eV or more) and 0.42 eV (42% of a typical shift of 1 eV) in 38 lines counted from another element's or from a metal's Fermi level. Our marks are 25% with nine right signs in ten for each of the first two groups, and 0.5 eV for the third. By those, the first misses. Without GeO₂'s values, whose miss led us to change Ge's PAW file, the first group was 0.29 eV (26.6%) off, and the first misses. 49 more measured values have no calculated one. A measured peak's assignment to a bonding is itself often inferred, and some were measured on another shell, as Ga's and Ge's 3d. Of the shifts in the first two groups, O's 12 were 0.50 eV (32.1%) off. As a test of the frozen core, HSE06's shifts between gas molecules were set against all-electron ΔSCF in PySCF: O 1s was, on average over 15 shifts, 0.02 eV (1%) off. Each value is one atom's, in one small model, and atoms of one bonding differ by a few tenths of an eV in a glass. The core is frozen but for the hole."], "members": [{"member": "interstitial H, 0.9 Å into the amorphous InGa₃Zn₂O₈ from interface 1: O83, bonded to the added H, with bonds to one Al, one Ga, one H and one Zn", "HSE06": 2.2, "r²SCAN": 2.16, "PBEsol": 1.98}, {"member": "interstitial H, 0.7 Å into the amorphous InGa₃Zn₂O₈ from interface 1: O264, 3.0 Å from the defect's centre, with bonds to one Al, one Ga and one Zn", "note": "With the defect in charge +1, 9 bonds beyond the defect's own atoms have formed or broken, so the changes include a rearrangement of the stack.", "HSE06": 1.57, "r²SCAN": 1.52, "PBEsol": 1.48}, {"member": "interstitial H, 0.7 Å into the amorphous InGa₃Zn₂O₈ from interface 1: O84, bonded to the added H, with bonds to one Ga, one H and one Zn", "note": "With the defect in charge +1, 9 bonds beyond the defect's own atoms have formed or broken, so the changes include a rearrangement of the stack.", "HSE06": 1.57, "r²SCAN": 1.54, "PBEsol": 1.37}], "agreement": {"margin": 0.1, "all methods": {"on_each_member's_sign": {"agree": 3, "disagree": 0}, "on_each_pair's_order": {"agree": 2, "disagree": 0, "too_close_to_tell": 1}}, "r²SCAN against HSE06": {"on_each_member's_sign": {"agree": 3, "disagree": 0}, "on_each_pair's_order": {"agree": 2, "disagree": 0, "too_close_to_tell": 1}, "mean_difference": -0.04, "mean_absolute_difference_as_percent_of_the_mean_size": 2.2, "mean_absolute_difference_in_changes_between_members_as_percent_of_their_mean_size": 3.2}, "PBEsol against HSE06": {"on_each_member's_sign": {"agree": 3, "disagree": 0}, "on_each_pair's_order": {"agree": 2, "disagree": 0, "too_close_to_tell": 1}, "mean_difference": -0.17, "mean_absolute_difference_as_percent_of_the_mean_size": 9.6, "mean_absolute_difference_in_changes_between_members_as_percent_of_their_mean_size": 20.6}}}]}